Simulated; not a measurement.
{"formula": "Mg2AgAu3", "space_group": "C2/m", "property": "relaxed structure and formation energy", "method": {"name": "r²SCAN", "program": "dft", "known_error": "On alloys and other crystals with few anions or none in our tests, it missed measured formation enthalpies by 0.05 eV per atom and volumes by 1.5% on average. Its competing phases and elements may have used any of our builds. Put on one zero, their energies agreed within 0.13 meV per atom in nine of ten, but about one magnetic run in fifty ended in another state."}, "notes": ["A learned potential took the relaxation's first steps, and DFT finished it. No distortion of lower symmetry was looked for, except any that an order of spins or orbitals brings, so the crystal may be unstable against one.", "The values with spin–orbit coupling rest on a further run, with no atom moved. All the others leave it out.", "The hull is built from a list of measured and predicted phases of these elements, in the same method. Most of those were relaxed by a learned potential and then loosely by DFT, which in a few left the potential's cell as it was.", "In our tests the cohesive energies of 22 transition metals missed by 0.4 eV per atom on average, and a compound carries its elements' errors in proportion.", "The states at the Fermi level are averaged over about 0.1 eV.", "A label such as Mg1 counts that element's sites, in the structure's order.", "The formation energy is relative to hcp Mg, fcc Ag and fcc Au."], "structure": {"cell": {"a": 14.926, "b": 4.066, "c": 8.43, "beta": 124.29}, "sites": [["Mg", "4i", 0.0819, 0, 0.4252], ["Mg", "4i", 0.2529, 0, 0.8623], ["Ag", "4i", 0.4181, 0, 0.2987], ["Au", "4i", 0.0993, 0, 0.9588], ["Au", "4i", 0.2609, 0, 0.3835], ["Au", "4i", 0.4208, 0, 0.8012]], "relaxed_in": "r²SCAN", "before_relaxation": {"source": "a calculated one from the Alexandria database", "space_group": "C2/m", "cell": {"a": 14.884, "b": 4.154, "c": 8.56, "beta": 124.78}, "sites": [["Mg", "4i", 0.0821, 0, 0.4262], ["Mg", "4i", 0.2535, 0, 0.8639], ["Ag", "4i", 0.4176, 0, 0.2968], ["Au", "4i", 0.098, 0, 0.9585], ["Au", "4i", 0.2601, 0, 0.3825], ["Au", "4i", 0.4206, 0, 0.7999]]}}, "values": {"formation_energy_eV_per_atom": -0.37, "energy_above_hull_meV_per_atom": 74, "cohesive_energy_eV_per_atom": 3.13, "band_gap_eV": 0.0, "states_at_fermi_level_per_eV_per_atom": 0.24, "unenhanced_sommerfeld_coefficient_mJ_per_K2_per_mol_of_atoms": 0.58, "density_g_per_cm3": 11.75, "volume_Å3_per_atom": 17.61, "magnetic_order": "none", "formation_energy_with_spin_orbit_eV_per_atom": -0.373, "band_gap_with_spin_orbit_eV": 0.0, "states_at_fermi_level_with_spin_orbit_per_eV_per_atom": 0.25, "dimensions_of_bonding": 3, "is_polar": false, "nearest_neighbours_Å": {"Mg–Au": 2.74, "Ag–Au": 2.81}, "neighbours": {"Mg1": "6 Au (2 at 2.77, 3 at 2.82 and 1 at 2.88 Å), 4 Ag (2 at 2.88 and 2 at 3.09 Å) and 2 Mg at 3.08 and 3.32 Å [cuboctahedron]", "Mg2": "6 Au (2 at 2.74 and 4 at 2.83 Å), 3 Ag (2 at 2.93 and 1 at 3.06 Å) and 3 Mg (1 at 3.08 and 2 at 3.12 Å) [cuboctahedron]", "Ag": "4 Au (1 at 2.81, 2 at 2.88 and 1 at 2.96 Å), 1 Ag at 2.85 Å and 7 Mg at 2.88 to 3.09 Å [cuboctahedron]", "Au1": "4 Mg (2 at 2.74, 1 at 2.82 and 1 at 2.83 Å), 2 Ag at 2.88 Å and 6 Au (1 at 2.98, 4 at 3.00 and 1 at 3.40 Å) [cuboctahedron]", "Au2": "1 Ag at 2.81 Å, 5 Mg (2 at 2.82, 2 at 2.83 and 1 at 2.88 Å) and 6 Au at 2.94 to 3.03 Å [cuboctahedron]", "Au3": "3 Mg (2 at 2.77 and 1 at 2.83 Å), 8 Au at 2.81 to 3.03 Å and 1 Ag at 2.96 Å [cuboctahedron]"}, "lowest_mixture_of_other_formulas": [{"formula": "Mg2Au3", "space_group": "I4/mmm", "share_of_atoms": 0.833, "formation_energy_eV_per_atom": -0.533, "structure_is_from": "Alexandria"}, {"formula": "Ag", "share_of_atoms": 0.167}], "energy_above_that_mixture_meV_per_atom": 74}, "notes_on_the_results": {"notes": ["Another structure of this formula, one from Alexandria in space group P4/mmm, lies 64 meV per atom below the crystal. That structure has a formation energy of −0.434 eV per atom and 17.5 Å³ per atom, and is listed with 6 atoms in its primitive cell. On its own mesh of k-points, that structure's gap is zero in r²SCAN.", "No lower state came from starting with parallel spins."]}, "run_times": {"relaxation_and_ground_state": ["The learned potential PET-MAD, first guess at the structure, which DFT may not use (12 atoms): 11 s on 4 vCPUs (AMD EPYC).", "r²SCAN single point, 2 runs (12 atoms): 15 s (144 k-points, light settings) and 27 s (48 k-points, spin-polarised) on 4 vCPUs (Intel Xeon).", "r²SCAN single point, 3 runs (12 atoms): from 8 s (144 k-points, spin-polarised, light settings) to 20 s (384 k-points) on 16 vCPUs (Intel Xeon), summing to 40 s.", "r²SCAN relaxation, 2 runs (12 atoms): 18 s (200 k-points, 6 steps) and 44 s (384 k-points, 4 steps) on 16 vCPUs (Intel Xeon).", "r²SCAN single point with band energies (12 atoms, 240 k-points, bands at 296 k-points): 10 s on 16 vCPUs (AMD EPYC).", "r²SCAN single point with density of states (12 atoms, 108 k-points, 864-point k-mesh for the density of states): 21 s on 16 vCPUs (Intel Xeon).", "r²SCAN+SOC single point with density of states (12 atoms, 108 k-points, 864-point k-mesh for the density of states): 69 s on 16 vCPUs (Intel Xeon).", "Together these used 57 vCPU-minutes."]}}